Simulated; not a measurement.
{"formula": "W3Mo13", "space_group": "Amm2", "property": "plasma frequency and Fermi velocity", "method": {"name": "r²SCAN", "program": "The DFT code and BoltzTraP2 26.3.1", "known_error": "In our tests on 28 metals, its plasma frequencies missed the measured ones by 13% in the median and were mostly too high, most of all in the magnets Fe and FeSn, at 1.7 and 2.6 times the measured."}, "notes": ["BoltzTraP2 interpolated the bands from 6743 irreducible k-points. The sums over the Fermi surface are at 300 K, without spin–orbit coupling. The plasma frequency is Drude's, unscreened. All electrons are taken to have one mean free path λ, which isn't calculated. Correlations that make electrons heavier are left out."], "structure": {"cell": {"a": 8.923, "b": 8.924, "c": 6.304}, "sites": [["W", "2a", 0, 0, 0], ["W", "4c", 0.2502, 0, 0.2509], ["Mo", "2a", 0, 0, 0.5007], ["Mo", "2b", 0.5, 0, 0.0002], ["Mo", "2b", 0.5, 0, 0.5008], ["Mo", "4c", 0.2501, 0, 0.7505], ["Mo", "4d", 0, 0.2494, 0.2506], ["Mo", "4e", 0.5, 0.2494, 0.2506], ["Mo", "8f", 0.2501, 0.2497, 0.0006]], "relaxed_in": "r²SCAN", "starting_structure": "a calculated one from the Alexandria database"}, "values": {"plasma_frequency_eV": 7.86, "rms_fermi_velocity_1e5_m_per_s": 8.52, "resistivity_times_mean_free_path_1e-16_ohm_m2": 7.2, "lowest_plasma_frequency_eV": 7.74, "highest_plasma_frequency_eV": 7.99, "resistivity_times_mean_free_path_along_best_axis_1e-16_ohm_m2": 6.96, "resistivity_times_mean_free_path_along_worst_axis_1e-16_ohm_m2": 7.46}, "ground_state": {"method": "r²SCAN", "program": "dft", "energy_above_hull_meV_per_atom": 3, "magnetic_order": "none"}, "notes_on_the_results": {"notes": ["The plasma frequency is 7.99 eV along c, 7.84 along b and 7.74 along a, with a root mean square of 7.86. On their own k-mesh, these sums have 0.51 states per eV and atom at the Fermi level.", "The resistivity times λ is 6.96 × 10⁻¹⁶ Ω m² along c, 7.21 along b and 7.46 along a, with a harmonic mean of 7.20."]}, "run_times": {"this_property": ["r²SCAN single point with band energies, 24 runs (16 atoms, 245 k-points): from 30 s (bands at 64 k-points) to 3.1 min (bands at 674 k-points) on 16 vCPUs, summing to 33 min.", "BoltzTraP2, band interpolation and Boltzmann transport, 5 runs (16 atoms): from 11 s (19 bands, 64 irreducible k-points) to 59 s (19 bands, 2,496 irreducible k-points) on 4 vCPUs (AMD EPYC), summing to 2.1 min.", "BoltzTraP2, band interpolation and Boltzmann transport (16 atoms, 20 bands, 6,743 irreducible k-points): 2.7 min on 32 vCPUs (Intel Xeon).", "Together these used 10 vCPU-hours."]}}